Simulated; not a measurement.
{"material": "amorphous Hf₆₂La₃₈ oxide", "nominal_atomic_percent": {"Hf": 22.06, "La": 13.52, "O": 64.41}, "how_its_cells_were_made": "The learned potential PET-MAD-S 1.6 cooled 6 melts of about 103 atoms (starting temperature 4300 to 4500 K) at 96 to 99 K/ps, with its pressure corrected to DFT's, to 45% of their starting temperature, and then to 300 K in a few ps. VASP, in r²SCAN+rVV10 without spin, then relaxed each glass's atoms and volume at 0 K. Springs kept the hot anions from pairing. So fast a quench leaves more disorder than a real glass has, and the composition may really crystallise or unmix.", "cell": "Number 2 of 6. One cell's values scatter about the glass's.", "atoms_in_the_cell": {"Hf": 23, "La": 14, "O": 67}, "structure": {"method": "A learned potential's quench, last relaxed in r²SCAN+rVV10 by our DFT code.", "cubic_cell_side_angstrom": 11.367, "positions_angstrom": {"Hf": [[7.77, 6.96, 9.72], [2.63, 4.07, 3.5], [0.54, 0.24, 8.23], [6.16, 0.33, 10.25], [8.32, 6.51, 3.25], [8.9, 1.09, 0.62], [0.78, 3.15, 6.62], [1.83, 4.69, 10.14], [7.29, 3.65, 11.18], [1.13, 2.45, 1.0], [5.58, 3.75, 8.51], [2.4, 8.98, 9.2], [7.11, 9.31, 1.36], [6.49, 4.2, 2.75], [3.14, 1.79, 9.23], [10.24, 9.56, 2.78], [10.38, 0.2, 5.51], [11.24, 6.18, 4.84], [5.27, 8.39, 8.15], [10.1, 4.68, 10.34], [7.46, 0.5, 4.04], [1.79, 0.89, 3.77], [10.9, 6.93, 8.07]], "La": [[8.27, 8.92, 6.44], [4.84, 6.42, 0.12], [5.32, 7.99, 4.08], [1.81, 8.93, 5.09], [4.45, 11.13, 6.6], [3.56, 9.97, 1.34], [5.16, 2.87, 5.44], [10.04, 9.54, 10.51], [4.58, 1.93, 1.58], [9.86, 3.11, 3.42], [8.55, 1.55, 8.13], [3.08, 5.83, 6.9], [7.93, 5.32, 6.52], [1.21, 7.11, 1.6]], "O": [[3.65, 7.42, 5.39], [4.27, 1.09, 10.74], [2.71, 8.72, 11.14], [5.92, 7.79, 9.99], [11.16, 8.08, 3.89], [5.88, 9.18, 6.29], [3.01, 10.89, 4.59], [6.49, 5.08, 9.79], [3.4, 9.28, 7.44], [5.23, 4.87, 6.86], [1.55, 5.78, 3.7], [5.59, 10.35, 8.8], [8.97, 1.61, 5.18], [10.81, 4.34, 5.6], [0.52, 10.52, 6.55], [10.77, 1.83, 7.49], [2.2, 0.77, 1.73], [5.59, 4.05, 0.87], [2.45, 3.86, 5.62], [8.18, 3.79, 1.66], [9.31, 10.91, 7.15], [5.36, 8.29, 1.59], [9.02, 10.5, 1.21], [8.15, 0.07, 10.17], [9.12, 2.9, 10.39], [9.44, 5.4, 8.54], [0.95, 6.95, 6.51], [0.17, 10.88, 3.71], [6.3, 0.76, 5.68], [1.92, 1.67, 7.61], [0.5, 1.66, 5.14], [2.89, 3.54, 1.52], [8.61, 5.58, 11.13], [2.34, 11.08, 9.2], [1.7, 2.59, 10.38], [0.22, 6.12, 9.86], [6.55, 2.34, 9.61], [8.56, 8.34, 2.57], [0.51, 8.66, 8.83], [10.66, 1.85, 1.17], [8.07, 8.31, 11.2], [10.84, 0.18, 9.85], [4.63, 4.56, 3.66], [3.6, 7.25, 8.84], [6.97, 7.21, 7.77], [3.43, 2.11, 3.88], [1.19, 4.51, 8.13], [0.94, 2.91, 3.01], [5.84, 10.64, 0.52], [6.64, 6.19, 2.3], [4.6, 1.98, 7.78], [7.44, 7.2, 4.87], [11.22, 8.9, 1.17], [6.25, 2.22, 3.38], [3.68, 3.95, 9.37], [6.94, 1.7, 0.54], [9.79, 6.93, 6.24], [0.33, 4.3, 0.24], [8.63, 1.24, 2.61], [6.53, 10.27, 3.19], [7.8, 4.58, 4.25], [7.18, 3.26, 7.23], [2.64, 5.95, 0.06], [2.68, 8.46, 2.77], [9.29, 8.03, 8.76], [9.04, 10.36, 4.47], [10.13, 5.65, 3.21]]}}, "density": {"method": "The volume that VASP's r²SCAN+rVV10 gave after the learned potential's quench.", "known_error": "It was 4% from the measured density (root mean square) in 45 oxide glasses and dense films.", "g_per_cm3": 8.05}, "thermal_conductivity": {"method": "Calculated by the harmonic theory of Allen and Feldman, in r²SCAN+rVV10 without spin, by our plane-wave PAW DFT code. That relaxed the cell's atoms again at its volume, to 0.003 eV/Å, and found its force constants by perturbation theory, at 500 eV and Γ. They were interpolated to 4×4×4 wavevectors, with the long-ranged forces of the Born charges. A mode's diffusivity sums its couplings to the others by the heat flux, and we gave that sum's delta function a Gaussian's standard deviation of 0.95 meV, which is four spacings of the lower half of the modes. The modes have Bose–Einstein statistics, and the structure is frozen at every temperature. Anharmonicity, the long free paths of sound waves, any electrons' heat and a film's interfaces are left out.", "known_error": "It usually reads low, and it failed its check on films. For about 55 bulk oxide glasses at room temperature, it gave a median 0.8 of the measured value, and 0.65 to 1.1 for eight in ten. About a quarter of those were measured as diffusivities, which we multiplied by our own heat capacities. For 19 oxide and nitride films the median was 0.8 too, but that range was 0.5 to 1.6, and it predicted the changes between one laboratory's films no better than assuming none. In–Zn and In–Ga–Zn oxides read 0.45 to 0.75, and no oxide of Hf or Zr could be checked. Other temperatures are nearly unchecked, and the cold values can be much lower still, as Si₃N₄'s was at 100 K.", "cautions": ["Some of these results are doubtful; see the notes after them."], "at_300_k_w_per_m_k": 0.767, "along_x_y_and_z_at_300_k_w_per_m_k": [0.802, 0.755, 0.745], "by_temperature_w_per_m_k": {"100 K": 0.413, "150 K": 0.549, "200 K": 0.649, "250 K": 0.719, "300 K": 0.767, "400 K": 0.827, "500 K": 0.859, "600 K": 0.878}, "notes_on_the_results": {"cautions": ["In this cell, some interpolated modes away from Γ are imaginary, and are left out."]}}, "dielectric_response": {"method": "Perturbation theory in r²SCAN+rVV10 by our DFT code, on a shifted 2×2×2 mesh, with the ions' part from the harmonic modes at Γ. One soft mode can dominate that part in a cell.", "known_error": "These weren't themselves checked against measurements. In 356 oxide cells both constants were a median 2% above those of a method in VASP, whose static constant erred by about 25% against measured oxides. That one was 1.6 to 1.8 times too high for five of nine films with much La or Zr, and only 0.4 to 0.6 of the four highest measured constants, those of Nb₂O₅, SrTa₂O₆, LaLuO₃ and a bismuth borate.", "electronic_dielectric_constant": 4.27, "static_dielectric_constant": 23.7, "mean_born_charges_e": {"Hf": 4.87, "La": 4.21, "O": -2.55}}, "run_times": ["r²SCAN+rVV10 relaxation, perturbation theory with a field and Allen–Feldman sums in our DFT code (104 atoms): 967 s on 16 vCPUs (AMD EPYC)."]}